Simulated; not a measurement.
{"formula": "InGeF3", "space_group": "P2_1", "property": "band gap", "method": {"name": "HSE06, without phonons or spin–orbit coupling, but for the values that name the coupling", "program": "dft", "known_error": "In our tests on 31 oxides and halides of Zn, Cd, Ga, In, Ge, Sn or Sb, HSE06's gap was nearly always narrower than the measured one, by 0.55 eV on average."}, "notes": ["Coordinates of k are in the reciprocal axes of the conventional cell."], "caution": "The crystal's structure or ground state is in some doubt; see the notes after the results.", "values": {"band_gap_eV": 2.56, "gap_type": "indirect", "valence_top_at": "Γ", "conduction_bottom_at": "zone-boundary point k = (0.5, 0, 0)", "least_direct_gap_eV": 3.15, "least_direct_gap_at": "zone-boundary point k = (0.5, 0, 0)", "band_gap_with_spin_orbit_eV": 2.54}, "structure": {"cell": {"a": 4.71, "b": 8.016, "c": 4.832, "beta": 100.68}, "sites": [["In", "2a", 0.032, 0, 0.4898], ["Ge", "2a", 0.4434, 0.2398, 0.9621], ["F", "2a", 0.4152, 0.0698, 1.2183], ["F", "2a", 0.1587, 0.7273, 0.9549], ["F", "2a", 0.4455, 0.3932, 1.2447]], "relaxed_in": "r²SCAN+rVV10", "starting_structure": "a calculated one from the Alexandria database"}, "ground_state": {"method": "r²SCAN+rVV10", "program": "dft", "energy_above_hull_meV_per_atom": 220, "band_gap_eV": 2.02, "magnetic_order": "none"}, "notes_on_the_results": {"notes": ["The gap with spin–orbit coupling is HSE06's, less the 0.02 eV that the coupling takes from the gap in r²SCAN on this structure.", "The remaining notes are on the crystal's structure and ground state.", "The crystal's relaxation moved far from the starting structure.", "Another structure of this formula, one built by analogy in space group P2_1/m, lies 12 meV per atom below the crystal."]}, "run_times": {"this_property": ["HSE06 single point with band energies (10 atoms, 63 k-points, bands at 5 k-points): 19 s on 16 vCPUs (AMD EPYC).", "r²SCAN single point, 2 runs (10 atoms): 17 s (63 k-points) and 40 s (216 k-points) on 4 vCPUs (Intel Xeon).", "r²SCAN single point with band energies (10 atoms, 63 k-points, bands at 137 k-points): 12 s on 16 vCPUs (Intel Xeon).", "r²SCAN single point with band energies, 2 runs (10 atoms, 63 k-points): 16 s (bands at 11 k-points) and 21 s (bands at 22 k-points) on 4 vCPUs (Intel Xeon).", "r²SCAN+SOC single point with band energies (10 atoms, 63 k-points, with a search for the band edges over many further k-points): 41 s on 16 vCPUs (Intel Xeon).", "Together these used 25 vCPU-minutes.", "Of these, the runs added for a study of the band edges with spin–orbit coupling (methods run: r²SCAN, r²SCAN+SOC) used 20 vCPU-minutes.", "A calculation may also rest on runs that weren't added for it."]}}